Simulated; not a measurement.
{"material": "amorphous Sn₇₃Zn₂₀W₇ oxide", "family": "amorphous oxide semiconductors", "design": {"base": "Sn", "second": "W", "second_percent": 7, "third": "Zn", "third_percent": 20, "fourth": null, "fourth_percent": 0}, "nominal_atomic_percent": {"O": 65.16, "Sn": 25.44, "W": 2.44, "Zn": 6.97}, "method": "One cell of this glass, which learned potentials quenched from the melt and DFT then relaxed. One cell's values scatter about the glass's. Springs kept the hot anions from pairing. So fast a quench leaves more disorder than a real glass has, and the composition may really crystallise or unmix. VASP then calculated the cells in r²SCAN+rVV10 at one k-point, without spin. A cell counts as relaxed if no force is over 0.15 eV/Å. A learned potential proposes how the ions follow a strain or a field, and directions in which it slides are pinned. That can leave one cell's modulus a fifth too high. The moduli are Voigt's averages, an upper bound. Neighbours are counted within 1.32 times the cation's usual distance to its three nearest anions, and their means are over the cations. The mean bond length averages each kind of bond's median. The formation energy is from the elements' crystals and molecules, whose runs had their own cutoff and k-meshes, with no correction. The electrons' responses are plain r²SCAN's. ε∞ is from our DFT code, by perturbation theory on a 3×3×3 mesh, with the cells as VASP had relaxed them. The ions' part of κ is VASP's, with Born charges from a finite field at one k-point. The spectrum is VASP's, of independent electrons on a 3×3×3 mesh, with the empty bands raised by HSE06's shift. Tauc's line is fitted where α is 30,000 to 200,000 per cm, and no gap is given where it ends well below the cells' lowest transitions. The index is at 633 nm, from our DFT code's ε∞, with that spectrum's dispersion.", "check_against_measurements": {"summary": "Against measurements on dense films and bulk glasses of oxides and oxynitrides, this method's mean error, and its root-mean-square error in a change, were: density 1% low and 5% (45 cases); Young's modulus 18% low and 21% (29 cases); index 1% high and 3% (34 cases); dielectric constant κ 3% low and 37% (76 cases); Tauc gap 13% low and 23% (31 cases, and 1 with no value). Over amorphous materials of all sorts, they were 1% high and 2% for 50 bond lengths, and 1% high and 13% for 53 coordination numbers. No formation energy or thermal conductivity was compared. Those cases had ε∞ from VASP's finite field at one k-point, so the index and κ with our DFT code's ε∞ haven't been compared with measurements.", "properties": {"density": {"bar": "met", "least_change_taken_as_resolved": "12%"}, "Young's modulus": {"bar": "missed, with an error in a change of 21% (23% among films), against a bar of 11% and 64% for predicting no change", "least_change_taken_as_resolved": "26%"}, "refractive index": {"bar": "missed, with an error in a change of 4.1% among films, against a bar of 3.5% and 19% for predicting no change", "least_change_taken_as_resolved": "7%"}, "dielectric constant κ": {"bar": "missed, with an error in a change of 37% (45% among films), against a bar of 15% and 90% for predicting no change", "least_change_taken_as_resolved": "57%"}, "mean bond length": {"bar": "missed, with an error in a change of 2.7% among films, against a bar of 2% and 22% for predicting no change", "least_change_taken_as_resolved": "4%"}, "mean coordination number": {"bar": "missed, with an error in a change of 13% (15% among films), against a bar of 10% and 69% for predicting no change", "least_change_taken_as_resolved": "17%"}}}, "atoms_in_the_cell": {"O": 65, "Sn": 26, "W": 2, "Zn": 7}, "density_g_per_cm3": 6.423, "youngs_modulus_gpa": 119.305, "mean_coordination": 5.686, "mean_bond_length_angstrom": 2.052, "formation_energy_ev_per_atom": -1.771, "static_dielectric_constant": 16.341, "refractive_index": 2.089, "tauc_gap_ev": 2.712, "bulk_modulus_gpa": 110.315, "shear_modulus_gpa": 45.2, "electronic_dielectric_constant": 4.171, "hse06_gap_between_levels_at_gamma_ev": 2.687, "failures": [], "structure_from_the_learned_potential": {"cubic_cell_side_angstrom": 10.877, "positions_angstrom": {"O": [[3.694, 10.113, 8.986], [8.145, 8.162, 0.558], [7.827, 9.995, 4.416], [9.378, 4.951, 4.926], [10.119, 0.819, 4.485], [3.606, 8.533, 6.944], [1.267, 8.814, 6.197], [0.156, 0.115, 6.916], [8.291, 2.819, 1.063], [5.443, 6.67, 1.754], [10.181, 8.938, 3.392], [8.059, 0.065, 6.762], [10.632, 1.807, 0.295], [3.78, 9.585, 1.861], [6.687, 1.172, 10.539], [5.581, 6.579, 8.394], [4.469, 10.069, 4.538], [6.425, 7.393, 5.693], [4.209, 2.883, 5.429], [7.566, 5.06, 7.158], [7.949, 7.535, 3.478], [10.818, 8.682, 0.329], [2.062, 8.719, 3.731], [10.398, 6.656, 1.893], [6.707, 9.033, 7.939], [4.144, 7.484, 10.29], [1.633, 0.186, 4.478], [4.255, 7.21, 3.925], [3.657, 5.673, 6.102], [1.87, 3.565, 6.656], [3.716, 4.794, 0.65], [6.153, 4.36, 10.202], [10.017, 2.516, 6.531], [0.326, 6.361, 9.531], [1.83, 2.825, 1.357], [3.666, 1.479, 0.11], [0.425, 3.574, 9.544], [7.514, 5.145, 2.761], [3.506, 1.265, 2.922], [7.084, 1.686, 3.559], [1.028, 10.579, 1.784], [8.512, 2.668, 8.712], [1.306, 2.881, 4.192], [9.073, 7.709, 8.984], [9.206, 10.6, 9.534], [1.189, 0.376, 9.564], [9.574, 8.49, 6.267], [1.111, 6.372, 6.769], [2.771, 5.882, 8.873], [5.864, 9.453, 10.203], [2.884, 3.199, 9.059], [5.32, 1.51, 8.223], [6.024, 4.95, 4.811], [6.49, 10.066, 1.929], [5.784, 2.86, 1.776], [1.203, 8.666, 8.827], [10.105, 4.926, 7.602], [1.96, 5.982, 4.016], [8.784, 5.094, 10.855], [8.969, 10.863, 1.551], [3.819, 4.297, 3.136], [2.56, 1.028, 6.942], [2.172, 7.228, 1.229], [5.088, 4.109, 7.905], [7.587, 2.812, 5.853]], "Sn": [[2.72, 4.245, 4.842], [4.775, 8.41, 8.564], [1.719, 2.158, 10.33], [7.824, 9.185, 9.665], [0.805, 8.368, 2.156], [8.238, 9.225, 2.503], [10.748, 7.611, 7.743], [1.241, 4.835, 8.185], [3.807, 2.898, 1.64], [2.677, 7.387, 5.467], [7.605, 8.969, 6.133], [10.867, 9.839, 5.057], [6.21, 6.6, 3.69], [8.226, 1.067, 5.05], [9.738, 6.896, 10.844], [5.655, 5.631, 6.638], [7.02, 4.398, 1.075], [10.606, 10.689, 0.178], [4.975, 0.473, 9.902], [0.897, 1.757, 5.803], [3.44, 6.154, 2.319], [1.973, 10.176, 7.818], [4.469, 5.365, 9.711], [3.819, 2.572, 7.375], [7.173, 1.138, 1.601], [9.485, 3.239, 10.346]], "W": [[8.946, 4.146, 6.438], [3.254, 10.368, 3.379]], "Zn": [[6.601, 2.945, 8.787], [5.19, 8.538, 1.016], [2.085, 7.365, 10.099], [5.96, 3.061, 4.447], [9.251, 5.963, 3.246], [1.141, 1.51, 2.709], [9.355, 0.939, 7.937]]}}, "structure_relaxed_by_dft": {"cubic_cell_side_angstrom": 10.858, "positions_angstrom": {"O": [[3.67, 10.078, 8.96], [8.126, 8.148, 0.561], [7.804, 9.972, 4.407], [9.369, 4.945, 4.933], [10.08, 0.832, 4.492], [3.626, 8.488, 6.917], [1.282, 8.824, 6.182], [0.137, 0.117, 6.909], [8.257, 2.827, 1.046], [5.475, 6.603, 1.727], [10.169, 8.935, 3.38], [8.033, 0.063, 6.758], [10.605, 1.816, 0.305], [3.792, 9.572, 1.871], [6.666, 1.179, 10.5], [5.579, 6.554, 8.389], [4.456, 10.096, 4.565], [6.426, 7.371, 5.675], [4.194, 2.863, 5.41], [7.549, 5.051, 7.157], [7.945, 7.517, 3.458], [10.795, 8.671, 0.335], [2.069, 8.708, 3.731], [10.405, 6.636, 1.895], [6.688, 9.008, 7.926], [4.142, 7.456, 10.28], [1.614, 0.197, 4.463], [4.269, 7.21, 3.887], [3.659, 5.665, 6.074], [1.876, 3.562, 6.653], [3.698, 4.776, 0.64], [6.145, 4.343, 10.183], [10.045, 2.553, 6.567], [0.337, 6.343, 9.539], [1.814, 2.848, 1.354], [3.649, 1.453, 0.122], [0.419, 3.553, 9.499], [7.538, 5.106, 2.782], [3.483, 1.279, 2.924], [7.05, 1.673, 3.546], [1.046, 10.565, 1.775], [8.503, 2.682, 8.682], [1.292, 2.893, 4.187], [9.046, 7.694, 8.968], [9.188, 10.584, 9.522], [1.179, 0.381, 9.547], [9.552, 8.464, 6.25], [1.128, 6.374, 6.738], [2.771, 5.869, 8.84], [5.852, 9.433, 10.192], [2.903, 3.182, 9.056], [5.302, 1.474, 8.198], [6.004, 4.926, 4.803], [6.473, 10.06, 1.922], [5.766, 2.863, 1.766], [1.174, 8.646, 8.807], [10.086, 4.987, 7.603], [1.957, 5.976, 3.999], [8.765, 5.1, 10.837], [8.956, 10.853, 1.543], [3.819, 4.284, 3.132], [2.544, 1.023, 6.932], [2.183, 7.226, 1.23], [5.077, 4.086, 7.88], [7.594, 2.81, 5.844]], "Sn": [[2.715, 4.241, 4.834], [4.762, 8.378, 8.549], [1.714, 2.163, 10.316], [7.807, 9.171, 9.649], [0.816, 8.358, 2.154], [8.221, 9.213, 2.492], [10.71, 7.564, 7.727], [1.236, 4.834, 8.162], [3.793, 2.888, 1.635], [2.676, 7.378, 5.454], [7.585, 8.951, 6.125], [10.838, 9.827, 5.052], [6.218, 6.567, 3.683], [8.184, 1.063, 5.041], [9.723, 6.887, 10.833], [5.65, 5.617, 6.628], [6.991, 4.422, 1.084], [10.594, 10.677, 0.179], [4.952, 0.455, 9.883], [0.893, 1.759, 5.794], [3.446, 6.135, 2.305], [1.946, 10.162, 7.81], [4.457, 5.328, 9.682], [3.816, 2.552, 7.355], [7.159, 1.147, 1.583], [9.464, 3.249, 10.325]], "W": [[8.938, 4.143, 6.449], [3.243, 10.359, 3.388]], "Zn": [[6.585, 2.906, 8.79], [5.184, 8.507, 1.019], [2.085, 7.354, 10.083], [5.933, 3.051, 4.408], [9.263, 5.95, 3.254], [1.126, 1.521, 2.705], [9.342, 0.949, 7.928]]}}, "run_times": ["r²SCAN response to a field in our DFT code, 4 runs (100 to 101 atoms): 29 to 33 s each on one H100."]}